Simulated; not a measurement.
{"formula": "SnGeTe2", "space_group": "Pm", "property": "Pockels effect", "method": {"name": "r²SCAN perturbation theory for χ⁽²⁾, the Raman tensors and the Born charges, and r²SCAN+rVV10 finite displacements for the vibrations at Γ, in a clamped cell at 0 K and at low optical frequency", "program": "The DFT code, with our own scripts for combining those by Veithen, Gonze and Ghosez's formula", "known_error": "The error of these figures isn't known, since our tests against measurement counted no such run."}, "notes": ["Where a cation has a lone pair, as Pb, Bi and Sn can, r²SCAN can greatly overstate the polar distortion, as it did in PbTiO₃ and Sn₂P₂S₆.", "The remaining notes are on the crystal's structure and ground state.", "With spin–orbit coupling a gap in r²SCAN+rVV10 is usually too narrow, so it needn't be nearer the real one than the gap without."], "caution": "Some of these results are doubtful; see the notes after them.", "structure": {"cell": {"a": 4.478, "b": 4.32, "c": 6.234, "beta": 92.43}, "sites": [["Sn", "1a", 0, 0, 0], ["Ge", "1b", 0.4589, 0.5, 0.5198], ["Te", "1a", 0.0429, 0, 0.4858], ["Te", "1b", 0.5253, 0.5, 0.9706]], "relaxed_in": "r²SCAN+rVV10", "starting_structure": "an ordered model of a disordered alloy, made by putting other elements into a structure from the Materials Project or the Crystallography Open Database and relaxing it with the learned potential PET-OMat"}, "values": {"largest_r_pm_per_V": null, "largest_n3r_pm_per_V": null, "largest_n3r_over_the_permittivity_along_the_field_pm_per_V": null}, "ground_state": {"method": "r²SCAN+rVV10", "program": "dft", "energy_above_hull_meV_per_atom": 34, "magnetic_order": "none"}, "notes_on_the_results": {"notes": ["This run failed a check, so its figures are only in these notes, as calculated, and aren't given as values. In r²SCAN+rVV10 the gap is only 0.14 eV, which is too small for us to rely on a response of third order. In r²SCAN+rVV10 the least direct gap is only 0.14 eV, which is too small for us to rely on a response of third order. In r²SCAN+rVV10 the least direct gap is only 0.14 eV, which is too small for us to rely on the response to a field.", "The electrons' response keeps r²SCAN's own gap, which is about 0.2 eV on its k-mesh, though a mesh can miss the band edges. The cell is clamped, as above its acoustic resonances, so the part that a piezoelectric strain adds is left out.", "r in pm/V, with its electrons' and its ions' parts in brackets, and x along a, y along b and z normal to both: r₃₃ = +26.6 (+5.93, +20.6), r₆₂ = −26.2 (−6.12, −20.1), r₁₁ = −23.4 (−5.43, −18.0), r₂₁ = −15.7 (−6.19, −9.54), r₁₃ = −14.2 (−7.42, −6.79), r₃₁ = +11.9 (+1.56, +10.3), and the other independent entries are smaller.", "The largest coefficient for any polarisation of the light and direction of the field is 34.9 pm/V, for light polarised at θ = 86° from z and φ = 39° from x, and a field at θ = 70° from z and φ = 50° from x. The clamped permittivity along that field is 119.", "Of that coefficient, taken as positive, the electrons give +10.7 pm/V and the ions +24.2. The ions' largest parts come from the vibrations at 80 cm⁻¹ (+10.1 pm/V, with its kinetic energy 69% on Ge and 30% on Te) and 80 cm⁻¹ (+8.47 pm/V, with 67% on Te and 28% on Sn).", "The electrons' refractive index n at low frequency is 5.722 for light polarised at θ = 31° from z and φ = 180° from x; 6.217 at θ = 59° from z and φ = 0° from x; 6.238 along b (x lies along a, and z is normal to a and b). A field E changes the refractive index n by −n³rE/2.", "The product n³r reaches 8202 pm/V, for about the same light and field as r.", "The ratio of n³r to the clamped permittivity along the field reaches 76.0 pm/V, for light polarised at θ = 81° from z and φ = 40° from x, and a field at θ = 77° from z and φ = −148° from x. There n is 6.191, the clamped permittivity is 86.9, and r is 27.8 pm/V, of which the electrons give +8.35 pm/V and the ions +19.5. The ions' largest parts come from the vibrations at 80 cm⁻¹ (+6.76 pm/V, with its kinetic energy 69% on Ge and 30% on Te) and 80 cm⁻¹ (+6.74 pm/V, with 67% on Te and 28% on Sn).", "Spin–orbit coupling, which this response leaves out, closes the crystal's calculated gap, and if it closes the real one these values don't hold.", "The remaining notes are on the crystal's structure and ground state.", "In r²SCAN+rVV10, a gap as narrow as this crystal's is often half the real one, or less."]}, "run_times": {"this_property": ["r²SCAN DFPT Raman tensors and χ⁽²⁾ with their ground state (4 atoms, 120 k-points, 1,287-point k-mesh for the density and further k-points of its own for the field's response): 26 min on 16 vCPUs (AMD EPYC).", "r²SCAN+rVV10 finite-difference Γ-point phonons with their ground state (4 atoms, 336 k-points): 51 s on 16 vCPUs (AMD EPYC).", "r²SCAN DFPT permittivity and Born charges with their ground state (4 atoms, 336 k-points, 1,560-point k-mesh for the density and further k-points of its own for the field's response): 3.2 min on 16 vCPUs (AMD EPYC).", "Together these used 8.1 vCPU-hours."]}}